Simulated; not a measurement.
{"film": "amorphous In–Ga–Zn oxide (In:Ga:Zn = 1:3:6)", "defect": "one added H", "method": "Plane-wave PAW DFT in VASP 6.6.1, with the potentials In_d, Ga_d_GW, Zn, O and H, at 450 eV, in a periodic amorphous cell of about 72 metal atoms, made self-consistent at the one k-point (¼, ¼, ¼). Each run begins with a rough one in PBEsol, which in a charged cell gives a BRMIX warning, as it starts from neutral atoms. Every run is a single point at a structure that r²SCAN relaxed in our DFT code, in a cell that a learned potential had quenched. A defect's structure is a minimum from a search about one site. It needn't be the lowest there, nor its charge the stable one. The cell has one defect for about 100 O, and a uniform background cancels any charge. Its O are matched to the perfect film's by the least movement, which also names any vacant site, and a distance from the defect is from the nearest of that site and its H. r²SCAN and LAK are meta-GGAs, and HSE06 is a screened hybrid. A quadrupole coupling, as NMR sees it, is C_Q = eQV_zz/h, where V_zz is the largest principal value in size of the electric field gradient at the nucleus, with the atoms at rest and no spin. η is that tensor's asymmetry, from 0 to 1, and near 1 the sign of C_Q means little. Q is 2.85783 for ²H, −25.58 for ¹⁷O, 772 for ¹¹⁵In, 107 for ⁷¹Ga and 122 for ⁶⁷Zn, in mb (Pyykkö, Mol. Phys. 116, 1328, 2018), the last good to 8%. The cores are frozen, so their polarisation is left out. The atoms described are any H, any hydroxyl's O, the nearest metal to any H on metal and, where electrons are trapped, the nearby metal or pair of metals whose spheres gain most s electrons in r²SCAN. Beside an H, those must also match the metals that hold the electrons in our DFT code. If that leaves no O or no metal, the most changed one is added, which is that within 4 Å whose 1s level the defect moves most, up or down. In, Ga and Zn count as bonded to O within 2.65, 2.35 and 2.5 Å, and to H within 2.45, 2.2 and 2.25, and H to O within 1.3.", "film's_making": "The film is modelled by 8 cubic, periodic and stoichiometric cells of 154 atoms, with no surface and no hydrogen of their own. A learned potential cooled each from a melt, at 10 K/ps from 1,900 to 700 K, at no pressure. r²SCAN relaxed the cells to zero pressure, though a cube keeps a shear stress of about 1 GPa, and aged them: it put a vacancy (neutral, and +2) or a proton at each O, or a hydride beside each metal atom, relaxed, undid that and relaxed again, and kept any form that was over 0.04 eV lower with no O–O or metal–metal bond. A wider search can still find lower ones. A sputtered or ALD film isn't made so, and its structure may differ.", "known_errors": "Against PySCF's r²SCAN with all electrons in 11 small molecules, the gradients at In, Ga and Zn were on average 10 to 12% too small with the usual potentials, and 2 to 4% with semicore ones, which free the next s and p shells. With either they were about 4% too small at O, and 3% too large at H. In four cells of amorphous InGaZnO₄, semicore potentials raised In's by 10%, Ga's by 9% and Zn's by 4%. No value here is corrected for that. In five defects' cells with the usual potentials, a cutoff of 600 eV or four k-points moved an element's in r²SCAN by under 1% on average. No larger cell was tried, and no second code has repeated a film.", "lab_check": "Against seven measured couplings of Zn, Ga and O in crystalline oxides and hydroxides, r²SCAN's median miss was 20%, which misses our bar of 15%, LAK's 20% and HSE06's 18%. r²SCAN's were 20 to 26% too small at three Ga, 43% at the one Zn, and up to 17% too large at three O. With semicore potentials, which we tried afterwards, its median miss was 18%. We found none at In or H, or in a film.", "series": "Quadrupole couplings: added H atoms in amorphous In–Ga–Zn oxide (In:Ga:Zn = 1:3:6)", "cell": {"name": "cell 1, site 138", "atoms_with_no_defect": "In7 Ga21 Zn42 O84", "side_Å": 12.53, "film's_density_g/cm³": 5.44}, "charge": "+1", "hydrogen_is": "a hydroxyl", "atoms_within_4_Å_of_the_defect_or_described_below,_by_their_numbers_in_this_cell,_xyz_in_Å": "H 154: 0.00 0.00 0.00; O 123: -0.85 -0.46 0.32; O 86: 1.29 0.64 -0.53; Zn 56: -0.05 -2.21 0.16; Zn 50: -0.96 0.40 2.16; Zn 39: -2.05 0.15 -1.25; Ga 15: 1.06 2.35 0.08; O 138: -0.45 2.36 1.21; O 116: 1.87 -2.02 0.61; Zn 48: 0.49 1.17 -2.54; O 145: -0.99 0.05 -2.82; In 1: 3.10 -0.34 -0.62; O 79: 0.59 -0.55 3.10; O 119: -0.21 -2.90 -1.72; O 126: 0.26 3.06 -1.43; O 148: -2.67 1.95 -1.06; Zn 49: 2.01 -1.65 2.51; Zn 69: -1.50 3.27 -0.35; Zn 28: -1.02 -1.83 -3.16; O 130: -2.89 0.54 2.53; O 132: -3.27 -1.35 -1.65", "about_this_form": ["The film doesn't go back once this defect is undone, so its changes include a lasting rearrangement."], "nuclei": [{"nucleus": "²H of atom 154", "is": "a hydroxyl's H", "neighbours_(and_how_many_O_each_metal_has)": "nearest O at 1.020 and 1.54 Å; its O has Zn at 1.94 Å (4 O), Zn at 2.03 Å (5 O), Zn at 2.07 Å (4 O)", "C_Q_MHz": {"r²SCAN": 0.15, "LAK": 0.145, "HSE06": 0.15}, "η": {"r²SCAN": 0.06, "LAK": 0.06, "HSE06": 0.06}}, {"nucleus": "¹⁷O of atom 123", "is": "a hydroxyl's O", "neighbours_(and_how_many_O_each_metal_has)": "Zn at 1.94 Å (4 O), Zn at 2.03 Å (5 O), Zn at 2.07 Å (4 O); H at 1.020 Å", "from_the_defect_Å": 1.02, "in_the_perfect_film": "Zn at 1.86 Å (4 O), Zn at 1.90 Å (5 O), Zn at 1.92 Å (4 O)", "moved_from_there_Å": 0.62, "in_the_perfect_film_in_r²SCAN": {"C_Q_MHz": 3.58, "η": 0.23}, "C_Q_MHz": {"r²SCAN": -2.62, "LAK": -3.03, "HSE06": -2.67}, "η": {"r²SCAN": 0.44, "LAK": 0.39, "HSE06": 0.44}}, {"nucleus": "⁶⁷Zn of atom 56", "is": "the most changed metal within 4 Å", "neighbours": "O at 1.94, 1.97, 1.99 and 2.02 Å; nearest metal Ga at 2.86 Å", "from_the_defect_Å": 2.21, "in_the_perfect_film": "O at 1.86, 1.99, 2.04 and 2.15 Å; nearest metal Ga at 2.96 Å", "moved_from_there_Å": 0.26, "in_the_perfect_film_in_r²SCAN": {"C_Q_MHz": -27.6, "η": 0.85}, "C_Q_MHz": {"r²SCAN": 16.0, "LAK": 16.3, "HSE06": 16.2}, "η": {"r²SCAN": 0.76, "LAK": 0.73, "HSE06": 0.78}}], "other_atoms_within_4_Å": {"columns": "the atom (and its neighbours), its distance from the defect in Å, C_Q in MHz in the perfect film in r²SCAN, the same here in r²SCAN, LAK and HSE06, and η here in r²SCAN", "rows": ["O 86 (InGaZn) 1.54 4.23 -3.54 -3.25 -3.81 0.89", "Zn 50 (5 O) 2.40 -14.0 21.9 22.3 22.0 0.25", "Zn 39 (4 O) 2.41 21.8 14.9 15.0 15.6 0.83", "Ga 15 (4 O) 2.58 16.2 -15.8 -15.8 -16.7 0.79", "O 138 (Ga2Zn2) 2.69 -2.59 -2.79 -2.60 -2.96 0.33", "O 116 (InGaZn2) 2.82 2.99 2.51 2.48 2.50 0.83", "Zn 48 (5 O) 2.84 -22.5 -21.2 -21.6 -22.4 0.23", "O 145 (Zn3) 2.99 2.75 -2.88 -2.71 2.99 0.96", "In 1 (5 O) 3.18 266 259 256 274 0.58", "O 79 (Zn4) 3.21 3.15 2.20 2.10 2.30 0.94", "O 119 (GaZn3) 3.38 -2.56 -2.49 -2.47 -2.51 0.75", "O 126 (GaZn3) 3.39 -3.15 -3.05 -2.80 -3.23 0.74", "O 148 (GaZn2) 3.47 5.36 5.40 5.06 5.58 0.32", "Zn 49 (4 O) 3.62 29.6 31.3 32.0 31.8 0.21", "Zn 69 (4 O) 3.62 27.2 25.8 26.1 26.5 0.92", "Zn 28 (4 O) 3.80 -14.7 14.4 14.6 14.7 0.92", "O 130 (InZn3) 3.87 -2.29 2.70 2.49 2.86 0.56", "O 132 (Ga2Zn) 3.90 4.99 5.01 4.64 5.23 0.52"]}, "run_times": ["r²SCAN ground state, with core levels and field gradients, in VASP, 2 runs (154 to 155 atoms): 414 to 434 s each on 16 vCPUs (Intel Xeon).", "LAK ground state, with core levels and field gradients, in VASP (155 atoms): 647 s on 16 vCPUs (AMD EPYC).", "HSE06 ground state, with core levels and field gradients, in VASP (155 atoms): 1,666 s on 16 vCPUs (Intel Xeon)."]}